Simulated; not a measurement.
{"formula": "Na6PdP2", "space_group": "R-3m", "property": "electric field gradients and quadrupole couplings", "method": {"name": "r²SCAN", "program": "dft", "known_error": "In our tests on 74 crystals, 83 quadrupole couplings of various elements lay typically 10% from the measured ones, and within 25% four times in five, though small ones can be far off."}, "notes": ["The gradients are for atoms at rest. Vzz is the tensor's principal value of largest size. A coupling is the size of eQVzz/h, for the isotope's tabulated quadrupole moment Q (Stone, IAEA, INDC(NDS)-0833, 2021). A site's number counts its element's sites in the structure's order."], "values": {"sites": {"Na1": {"Vzz_1e21_V_per_m2": -0.63, "asymmetry": 0.0, "Vzz_axis": "along c (along its bonds to Na and P)", "isotope": "23Na", "quadrupole_coupling_size_MHz": 1.59, "highest_NQR_line_MHz": 0.796}, "Na2": {"Vzz_1e21_V_per_m2": 1.32, "asymmetry": 0.0, "Vzz_axis": "along c (towards a neighbouring Na)", "isotope": "23Na", "quadrupole_coupling_size_MHz": 3.32, "highest_NQR_line_MHz": 1.66}, "Na3": {"Vzz_1e21_V_per_m2": 2.11, "asymmetry": 0.0, "Vzz_axis": "along c", "isotope": "23Na", "quadrupole_coupling_size_MHz": 5.31, "highest_NQR_line_MHz": 2.65}, "Pd": {"Vzz_1e21_V_per_m2": null}, "P": {"Vzz_1e21_V_per_m2": 0.8, "asymmetry": 0.0}}}, "structure": {"cell": {"a": 4.929, "c": 27.424}, "sites": [["Na", "6c", 0, 0, 0.1914], ["Na", "6c", 0, 0, 0.2984], ["Na", "6c", 0, 0, 0.4177], ["Pd", "3a", 0, 0, 0], ["P", "6c", 0, 0, 0.0875]], "relaxed_in": "r²SCAN", "starting_structure": "a calculated one from the Open Quantum Materials Database"}, "ground_state": {"method": "r²SCAN", "program": "dft", "energy_above_hull_meV_per_atom": 4, "magnetic_order": "none"}, "notes_on_the_results": {"notes": ["In 10²¹ V/m², Vzz comes out as −18.6 (asymmetry 0.00) at Pd. That isn't given as a value, since it's what is left of large parts that cancel, on which our codes have disagreed.", "The remaining notes are on the crystal's structure and ground state.", "At its size, the gap in r²SCAN is typically 20 to 40% too narrow, by our tests, and can be under half the real one."]}, "run_times": {"this_property": ["r²SCAN single point with electric field gradients (9 atoms, 242 k-points): 11 s on 4 vCPUs (Intel Xeon)."]}}